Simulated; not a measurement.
{"property": "energy of a planar fault", "host": "BN", "host_structure": "zinc-blende", "fault": "intrinsic stacking fault on (1 1 1)", "condition": "10×10²⁰ free electrons per cm³", "series": ["The intrinsic stacking fault on (1 1 1) in zinc-blende BN, by free carriers"], "definition": "The energy is the excess over the perfect crystal, for each unit of the fault's area. The carriers have a uniform background of opposite charge in place of dopants, in the neutral crystal's lattice. The smearing weakens their binding, and a deep level can draw only on the carriers of this short cell.", "method": "r²SCAN, with plane waves and PAW, in a periodic cell of 46 atoms with no vacuum, and one fault in its 48 Å. The stacking defines the structure, so none was searched for. The atoms and the cell relaxed along the normal, keeping the threefold symmetry. The plane waves faded out smoothly about a cutoff of 510 eV, with Gaussian smearing of 0.1 eV, and energies are taken to zero width. It was relaxed on 20×20×1 k-points, and its energy is on 40×40×2. The DFT code's search for lower electronic states ran on each final structure, and included magnetic ones. HSE06, PBEsol and LDA repeated it as single points on r²SCAN's structures, at 480, 480 and 480 eV. The structures were scaled by 0.999 for PBEsol and 0.992 for LDA, which brings the pure host to that functional's own volume. HSE06 took the coarser mesh, and its energies add r²SCAN's change from that to the finer one. There is no spin–orbit coupling, and no vibration or temperature. Neighbours are listed out to 1.91 Å, or to 1.22 times the nearest one's distance if that is more.", "known_errors": "Against measured intrinsic, I2 and single Shockley faults in 20 semiconductors, the median error was 10% (6 mJ/m²) in r²SCAN, 11% in HSE06, 18% in PBEsol and 29% in LDA. r²SCAN missed by a factor of 1.7 to 4.6 in ZnO, where it was low, and in GaN, InN, BeO, ZnS and ZnSe, where it was high. Other stackings' energies weren't checked. Cells half as long again moved 14 faults' energies by 1.2 mJ/m² (0.5%) on average, and at most by 9 (2.5%). The effect of strain or of carriers hasn't been checked against measurements.", "fault_energy_mJ_per_m2": {"r2SCAN": 268, "HSE06": 271, "PBEsol": 238, "LDA": 253}, "agreement": "The methods agree on the sign. They span 33, or 13% of their mean size.", "at_the_fault_r2SCAN": {"energy_for_each_cell_of_the_plane_meV": 94.2, "area_of_that_cell_ang2": 5.64, "on_the_coarser_mesh_mJ_per_m2": 270, "expansion_along_the_normal_ang": 0.039, "layers_by_cubic_or_hexagonal_stacking": "ccccccccccchhcccccccccc", "nearest_inequivalent_atoms": [{"element": "N", "height_ang": -4.45, "stacking": "cubic", "neighbours_ang": "3 B at 1.561, 1 B at 1.569", "bader_charge_e": -2.27}, {"element": "B", "height_ang": -3.93, "stacking": "cubic", "neighbours_ang": "3 N at 1.561, 1 N at 1.569", "bader_charge_e": 2.26}, {"element": "N", "height_ang": -2.36, "stacking": "cubic", "neighbours_ang": "3 B at 1.563, 1 B at 1.569", "bader_charge_e": -2.27}, {"element": "B", "height_ang": -1.84, "stacking": "hexagonal", "neighbours_ang": "3 N at 1.563, 1 N at 1.579", "bader_charge_e": 2.26}, {"element": "N", "height_ang": -0.26, "stacking": "hexagonal", "neighbours_ang": "3 B at 1.565, 1 B at 1.579", "bader_charge_e": -2.26}, {"element": "B", "height_ang": 0.27, "stacking": "hexagonal", "neighbours_ang": "3 N at 1.565, 1 N at 1.574", "bader_charge_e": 2.26}, {"element": "N", "height_ang": 1.84, "stacking": "hexagonal", "neighbours_ang": "3 B at 1.565, 1 B at 1.574", "bader_charge_e": -2.26}, {"element": "B", "height_ang": 2.37, "stacking": "cubic", "neighbours_ang": "1 N at 1.558, 3 N at 1.565", "bader_charge_e": 2.26}, {"element": "N", "height_ang": 3.92, "stacking": "cubic", "neighbours_ang": "1 B at 1.558, 3 B at 1.564", "bader_charge_e": -2.27}, {"element": "B", "height_ang": 4.45, "stacking": "cubic", "neighbours_ang": "1 N at 1.558, 3 N at 1.564", "bader_charge_e": 2.26}]}, "perfect_crystal_r2SCAN": {"space_group": "F-43m (216)", "unstrained_cell_to_which_the_indices_refer": {"a_ang": 3.61, "b_ang": 3.61, "c_ang": 3.61, "alpha": 90.0, "beta": 90.0, "gamma": 90.0}, "bulk_modulus_at_fixed_shape_and_sites_GPa": 391, "unstrained_gap_eV": 5.0, "atoms": [{"element": "N", "neighbours_ang": "4 B at 1.563", "bader_charge_e": -2.27}, {"element": "B", "neighbours_ang": "4 N at 1.563", "bader_charge_e": 2.26}]}, "structure_r2SCAN": {"space_group": "P3m1 (156)", "cell_ang": [[2.552, 0.0, 0.0], [1.276, 2.21, 0.0], [0.0, 0.0, 47.972]], "atoms_ang": ["B 0.000 0.000 -0.019", "N 0.000 0.000 1.544", "B 2.552 1.474 2.065", "N 2.552 1.474 3.628", "B 1.276 0.737 4.149", "N 1.276 0.737 5.712", "B 0.000 0.000 6.233", "N 0.000 0.000 7.796", "B 2.552 1.474 8.317", "N 2.552 1.474 9.880", "B 1.276 0.737 10.401", "N 1.276 0.737 11.964", "B 0.000 0.000 12.485", "N 0.000 0.000 14.048", "B 2.552 1.474 14.568", "N 2.552 1.474 16.133", "B 1.276 0.737 16.652", "N 1.276 0.737 18.218", "B 0.000 0.000 18.735", "N 0.000 0.000 20.304", "B 2.552 1.474 20.820", "N 2.552 1.474 22.389", "B 1.276 0.737 22.911", "N 1.276 0.737 24.490", "B 2.552 1.474 25.018", "N 2.552 1.474 26.592", "B 1.276 0.737 27.119", "N 1.276 0.737 28.676", "B 0.000 0.000 29.201", "N 0.000 0.000 30.759", "B 2.552 1.474 31.283", "N 2.552 1.474 32.842", "B 1.276 0.737 33.366", "N 1.276 0.737 34.926", "B 0.000 0.000 35.448", "N 0.000 0.000 37.010", "B 2.552 1.474 37.532", "N 2.552 1.474 39.095", "B 1.276 0.737 39.616", "N 1.276 0.737 41.179", "B 0.000 0.000 41.700", "N 0.000 0.000 43.263", "B 2.552 1.474 43.784", "N 2.552 1.474 45.347", "B 1.276 0.737 45.868", "N 1.276 0.737 47.431"]}, "run_times": ["r²SCAN relaxation of the perfect crystal, in the DFT code (2 atoms): 6 s on 8 vCPUs (AMD EPYC).", "r²SCAN relaxation of a fault, with single points of it and of the perfect crystal, in the DFT code (46 atoms): 439 s on 16 vCPUs (AMD EPYC).", "HSE06 single points on r²SCAN's structures, in the DFT code (46 atoms): 1,080 s on 16 vCPUs (AMD EPYC).", "PBEsol search for the perfect crystal's volume, in the DFT code (2 atoms): 4 s on 8 vCPUs (AMD EPYC).", "PBEsol single points on r²SCAN's structures, in the DFT code (46 atoms): 530 s on 16 vCPUs (Intel Xeon).", "LDA search for the perfect crystal's volume, in the DFT code (2 atoms): 3 s on 8 vCPUs (AMD EPYC).", "LDA single points on r²SCAN's structures, in the DFT code (46 atoms): 253 s on 16 vCPUs (AMD EPYC)."]}